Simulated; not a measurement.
{"series": "Ti(CH3)* → Ti(CH2)* + H*, on the clean faces of conductors", "what_changes": "the face", "about": "These values are gathered from the members' own records, and the series may have further members that aren't given here. A pair of members is compared in the methods that have both. The methods disagree on it if two put it in opposite orders, each by more than any stated margin, and it's otherwise too close to tell if one is within that margin. Signs are counted likewise. A percentage is null where the mean size is within the margin. Agreement between methods doesn't show that they're right.", "quantities": [{"quantity": "the reaction's energy, in eV", "methods_and_checks": ["Plane-wave PAW DFT. rev-vdW-DF2 made the structures and vibrations, from starts that learned potentials proposed, and r²SCAN+rVV10, optB88-vdW and RPBE are single points on those structures. optB88-vdW is close kin to rev-vdW-DF2, so their agreement shows little, and RPBE has no dispersion, so it binds large fragments too weakly. A star marks what is adsorbed. Each fragment is alone in its cell on a clean face, where a film that grows is crowded and rough. Energies are electronic, with no zero-point energy unless they say so. Against 9 binding energies of H, O and small molecules on Ru, Rh and Ir, derived from measurements, the mean absolute error was 0.33 eV (29% of the mean size) in rev-vdW-DF2, 0.49 (43%) in r²SCAN+rVV10, 0.33 (29%) in optB88-vdW and 0.29 (25%) in RPBE. In rev-vdW-DF2, all of them were too strong. RPBE's error is mostly that of NH₃ and two alkanes, which it binds too weakly or not at all. In rev-vdW-DF2, 7 differences between them of over 0.2 eV (0.61 on average) were 25% off, and 100% had the right sign. So rev-vdW-DF2 missed our pass mark (0.2 eV and 25%, with differences under 50% off and 85% right in sign). Trends between faces are barely tested. No measured case had a halogen, a precursor or a large ligand, or was on Mo or a compound. In all 26 whole reactions that were checked against tabulated enthalpies (of metal halides, carbonyls and RuO₄), all four methods put the way from the gaseous precursor to the film too far uphill, by a mean 1.6 to 1.9 eV a molecule (47% to 57% of the mean size). Their spread doesn't show this error, and how it's shared among the steps is unknown."], "members": [{"member": "Al₃Ti(110)", "note": "Ti(CH2)* had the program's warning on its electronic state: unconfirmed state.", "rev-vdW-DF2": 0.15, "r²SCAN+rVV10": 0.23, "optB88-vdW": 0.16, "RPBE": 0.35}, {"member": "C49-TiSi₂(021)", "rev-vdW-DF2": 0.1, "r²SCAN+rVV10": 0.05, "optB88-vdW": 0.15, "RPBE": 0.41}, {"member": "C54-TiSi₂(111)", "rev-vdW-DF2": 0.22, "r²SCAN+rVV10": 0.22, "optB88-vdW": 0.29, "RPBE": 0.59}, {"member": "C54-TiSi₂(131)", "rev-vdW-DF2": 0.5, "r²SCAN+rVV10": 0.57, "optB88-vdW": 0.57, "RPBE": 0.74}, {"member": "TiN(100)", "rev-vdW-DF2": 0.85, "r²SCAN+rVV10": 0.82, "optB88-vdW": 0.76, "RPBE": 0.83}, {"member": "TiSi(210)", "rev-vdW-DF2": 0.35, "r²SCAN+rVV10": 0.41, "optB88-vdW": 0.41, "RPBE": 0.64}, {"member": "Ti₅Si₃(0001)", "note": "Ti(CH3)* has no spin in r²SCAN+rVV10, which would make the slab a stronger magnet. Its energy includes rev-vdW-DF2's change with spin less the clean slab's, of -0.05 eV. Ti(CH3)* had the program's warning on its electronic state: changed order, unconfirmed state. Ti(CH2)* has no spin in r²SCAN+rVV10, which would make the slab a stronger magnet. Its energy includes rev-vdW-DF2's change with spin less the clean slab's, of -0.02 eV. Ti(CH2)* had the program's warning on its electronic state: changed order, unconfirmed state. H* has no spin in r²SCAN+rVV10, which would make the slab a stronger magnet. Its energy includes rev-vdW-DF2's change with spin less the clean slab's, of -0.03 eV. H* had the program's warning on its electronic state: changed order, unconfirmed state.", "rev-vdW-DF2": -0.92, "r²SCAN+rVV10": -0.97, "optB88-vdW": -0.83, "RPBE": -0.61}, {"member": "γ-TiAl(110)", "note": "Ti(CH3)* has a moment, but r²SCAN+rVV10 would make the whole slab a magnet. So that method ran without spin, and its energy includes rev-vdW-DF2's change with spin, of -0.01 eV. Ti(CH3)* has a moment in RPBE that differs from rev-vdW-DF2's by over 2 μB, so that energy may include the slab's own magnetism.", "rev-vdW-DF2": -0.28, "r²SCAN+rVV10": -0.27, "optB88-vdW": -0.25, "RPBE": -0.01}], "agreement": {"margin": 0.05, "all methods but RPBE": {"on_each_member's_sign": {"agree": 7, "disagree": 0, "too_close_to_tell": 1}, "on_each_pair's_order": {"agree": 26, "disagree": 0, "too_close_to_tell": 2}}, "all methods": {"on_each_member's_sign": {"agree": 6, "disagree": 0, "too_close_to_tell": 2}, "on_each_pair's_order": {"agree": 25, "disagree": 1, "too_close_to_tell": 2}}, "r²SCAN+rVV10 against rev-vdW-DF2": {"on_each_member's_sign": {"agree": 7, "disagree": 0, "too_close_to_tell": 1}, "on_each_pair's_order": {"agree": 26, "disagree": 0, "too_close_to_tell": 2}, "mean_difference": 0.0113, "mean_absolute_difference_as_percent_of_the_mean_size": 10.4, "mean_absolute_difference_in_changes_between_members_as_percent_of_their_mean_size": 10.5}, "optB88-vdW against rev-vdW-DF2": {"on_each_member's_sign": {"agree": 8, "disagree": 0}, "on_each_pair's_order": {"agree": 27, "disagree": 0, "too_close_to_tell": 1}, "mean_difference": 0.0363, "mean_absolute_difference_as_percent_of_the_mean_size": 13.9, "mean_absolute_difference_in_changes_between_members_as_percent_of_their_mean_size": 9.9}, "RPBE against rev-vdW-DF2": {"on_each_member's_sign": {"agree": 7, "disagree": 0, "too_close_to_tell": 1}, "on_each_pair's_order": {"agree": 26, "disagree": 0, "too_close_to_tell": 2}, "mean_difference": 0.246, "mean_absolute_difference_as_percent_of_the_mean_size": 59.6, "mean_absolute_difference_in_changes_between_members_as_percent_of_their_mean_size": 20.5}}}, {"quantity": "the barrier, as the rise from the reactants to the highest of them, the top and the products, in eV", "methods_and_checks": ["Plane-wave PAW DFT. rev-vdW-DF2 made the structures and vibrations, from starts that learned potentials proposed, and r²SCAN+rVV10, optB88-vdW and RPBE are single points on those structures. optB88-vdW is close kin to rev-vdW-DF2, so their agreement shows little, and RPBE has no dispersion, so it binds large fragments too weakly. A star marks what is adsorbed. Each fragment is alone in its cell on a clean face, where a film that grows is crowded and rough. Energies are electronic, with no zero-point energy unless they say so. Against 15 barriers of small molecules on Ru, Rh, Ir and NiAl, derived from measurements (three are those of functionals that match molecular beams, one of them RPBE), the mean absolute error was 0.41 eV (46% of the mean size) in rev-vdW-DF2, 0.50 (55%) in r²SCAN+rVV10, 0.35 (39%) in optB88-vdW and 0.16 (18%) in RPBE. On average rev-vdW-DF2 put the 7 from the gas 0.56 eV (77%) too low, the 5 splittings on the surface 0.29 eV (31%) too low and the 3 recombinations 0.28 eV (22%) too high. In rev-vdW-DF2, 29 differences between them of over 0.2 eV (0.87 on average) were 58% off, and 86% had the right sign. So rev-vdW-DF2 missed our pass mark (0.2 eV and 25%, with differences under 50% off and 85% right in sign). RPBE met it. Trends between faces are barely tested. No measured case had a halogen, a precursor or a large ligand, or was on Mo or a silicide. In all 26 whole reactions that were checked against tabulated enthalpies (of metal halides, carbonyls and RuO₄), all four methods put the way from the gaseous precursor to the film too far uphill, by a mean 1.6 to 1.9 eV a molecule (47% to 57% of the mean size). Their spread doesn't show this error, and how it's shared among the steps is unknown."], "members": [{"member": "Al₃Ti(110)", "note": "Ti(CH2)* had the program's warning on its electronic state: unconfirmed state. ", "rev-vdW-DF2": 0.76, "r²SCAN+rVV10": 1.03, "optB88-vdW": 0.79, "RPBE": 0.86}, {"member": "C49-TiSi₂(021)", "rev-vdW-DF2": 0.87, "r²SCAN+rVV10": 0.94, "optB88-vdW": 0.94, "RPBE": 1.06}, {"member": "C54-TiSi₂(111)", "rev-vdW-DF2": 1.19, "r²SCAN+rVV10": 1.31, "optB88-vdW": 1.28, "RPBE": 1.35}, {"member": "C54-TiSi₂(131)", "rev-vdW-DF2": 1.0, "r²SCAN+rVV10": 1.13, "optB88-vdW": 1.06, "RPBE": 1.11}, {"member": "TiN(100)", "note": "The top had the program's warning on its electronic state: unconfirmed state. ", "rev-vdW-DF2": 0.85, "r²SCAN+rVV10": 0.82, "optB88-vdW": 0.76, "RPBE": 0.83}, {"member": "TiSi(210)", "rev-vdW-DF2": 1.02, "r²SCAN+rVV10": 1.21, "optB88-vdW": 1.03, "RPBE": 1.08}, {"member": "Ti₅Si₃(0001)", "note": "Ti(CH3)* has no spin in r²SCAN+rVV10, which would make the slab a stronger magnet. Its energy includes rev-vdW-DF2's change with spin less the clean slab's, of -0.05 eV. Ti(CH3)* had the program's warning on its electronic state: changed order, unconfirmed state. Ti(CH2)* has no spin in r²SCAN+rVV10, which would make the slab a stronger magnet. Its energy includes rev-vdW-DF2's change with spin less the clean slab's, of -0.02 eV. Ti(CH2)* had the program's warning on its electronic state: changed order, unconfirmed state. H* has no spin in r²SCAN+rVV10, which would make the slab a stronger magnet. Its energy includes rev-vdW-DF2's change with spin less the clean slab's, of -0.03 eV. H* had the program's warning on its electronic state: changed order, unconfirmed state. The top has no spin in r²SCAN+rVV10, which would make the slab a stronger magnet. Its energy includes rev-vdW-DF2's change with spin less the clean slab's, of -0.04 eV. The top had the program's warning on its electronic state: changed order, unconfirmed state.", "rev-vdW-DF2": 0.73, "r²SCAN+rVV10": 0.81, "optB88-vdW": 0.83, "RPBE": 0.99}, {"member": "γ-TiAl(110)", "note": "Ti(CH3)* has a moment, but r²SCAN+rVV10 would make the whole slab a magnet. So that method ran without spin, and its energy includes rev-vdW-DF2's change with spin, of -0.01 eV. Ti(CH3)* has a moment in RPBE that differs from rev-vdW-DF2's by over 2 μB, so that energy may include the slab's own magnetism. ", "rev-vdW-DF2": 0.79, "r²SCAN+rVV10": 0.82, "optB88-vdW": 0.82, "RPBE": 0.86}], "agreement": {"margin": 0.05, "all methods but RPBE": {"on_each_member's_sign": {"agree": 8, "disagree": 0}, "on_each_pair's_order": {"agree": 19, "disagree": 4, "too_close_to_tell": 5}}, "all methods": {"on_each_member's_sign": {"agree": 8, "disagree": 0}, "on_each_pair's_order": {"agree": 17, "disagree": 6, "too_close_to_tell": 5}}, "r²SCAN+rVV10 against rev-vdW-DF2": {"on_each_member's_sign": {"agree": 8, "disagree": 0}, "on_each_pair's_order": {"agree": 19, "disagree": 2, "too_close_to_tell": 7}, "mean_difference": 0.107, "mean_absolute_difference_as_percent_of_the_mean_size": 12.8, "mean_absolute_difference_in_changes_between_members_as_percent_of_their_mean_size": 60.3}, "optB88-vdW against rev-vdW-DF2": {"on_each_member's_sign": {"agree": 8, "disagree": 0}, "on_each_pair's_order": {"agree": 20, "disagree": 2, "too_close_to_tell": 6}, "mean_difference": 0.0375, "mean_absolute_difference_as_percent_of_the_mean_size": 6.7, "mean_absolute_difference_in_changes_between_members_as_percent_of_their_mean_size": 36.4}, "RPBE against rev-vdW-DF2": {"on_each_member's_sign": {"agree": 8, "disagree": 0}, "on_each_pair's_order": {"agree": 18, "disagree": 2, "too_close_to_tell": 8}, "mean_difference": 0.116, "mean_absolute_difference_as_percent_of_the_mean_size": 13.5, "mean_absolute_difference_in_changes_between_members_as_percent_of_their_mean_size": 55.9}}}]}